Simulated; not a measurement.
{"step": "Hf(NH3)I3* → Hf(NH2)(HI)I2*", "face": "HfN(100)", "about": "Part of a network of reactions for the thermal atomic layer deposition of HfN on itself. The slab was cut from the crystal at rev-vdW-DF2's lattice (a = 4.529 Å), and is 6.9 Å thick, with its lowest 50% of atoms held and Hf and N outermost. In rev-vdW-DF2 it had the lowest surface energy of 6 endings with the film's own formula, of 6 low-index faces that aren't polar, each in its smallest cell. In rev-vdW-DF2's tests of this slab with Cl, CO and an adatom, a finer k-mesh than the energies' moved an energy of adsorption by up to 0.02 eV (1.1%), a wider cell (where the site was the same) by 0.01 eV (0.6%), and more held layers by 0.07 eV (3.0%), where the percentages are of those energies' mean size. Its low work function can bring the program's warning of density in the vacuum, but 7.5 Å more vacuum moved the energies of NH₃, NH₂ and Br by at most 0.001 eV (0.1% of their binding). Vibrations are taken on a rigid slab, so by the reduced mass the stretch of a bond to one of its N, other than H's, can be a quarter or more too low.", "method": "Plane-wave PAW DFT in our DFT code. rev-vdW-DF2 made the structures and vibrations, from starts that learned potentials proposed, and r²SCAN+rVV10, optB88-vdW and RPBE are single points on those structures. optB88-vdW is close kin to rev-vdW-DF2, so their agreement shows little, and RPBE has no dispersion, so it binds large fragments too weakly. A star marks what is adsorbed. Each fragment is alone in its cell on a clean face, where a film that grows is crowded and rough. Energies are electronic, with no zero-point energy unless they say so. The slab is Hf40N40, with its lowest 40 atoms held, in a cell of 1.03 nm² by 27.5 Å, with a dipole correction. Its k-mesh is 2×2 shifted for structures and 3×3 for energies, which are extrapolated from a Gaussian smearing of 0.2 eV. Each energy had a search for lower electronic states. rev-vdW-DF2's also tested for a magnet, and the other methods have spin only where it found one. Wavenumbers are with the slab held still, so by the reduced mass the stretch of a bond to one of its atoms is too low, by up to about half where that atom is much the lighter. Reactants and products are each at their lowest found, and apart, from runs that aren't among those timed here. Atoms count as bonded within 1.22 times the sum of their covalent radii plus 0.1 Å, and hollows of different stacking aren't told apart.", "search": "The learned potential PET-MAD began 18 scans and 40 guesses with the bonds half made, and refined the lowest, which it also tried at 24 other places. Another learned potential climbed from 32 copies of the lowest tops. DFT tried 1 of the lowest paths, and a lower one may exist. Moves between sites and conformers are taken to be faster than the step. One calculator jumped between all these structures, which is the likely cause of any warning on its trajectory's energy.", "known_errors": ["Against 15 barriers of small molecules on Ru, Rh, Ir and NiAl, derived from measurements (three are those of functionals that match molecular beams, one of them RPBE), the mean absolute error was 0.41 eV (46% of the mean size) in rev-vdW-DF2, 0.50 (55%) in r²SCAN+rVV10, 0.35 (39%) in optB88-vdW and 0.16 (18%) in RPBE. On average rev-vdW-DF2 put the 7 from the gas 0.56 eV (77%) too low, the 5 splittings on the surface 0.29 eV (31%) too low and the 3 recombinations 0.28 eV (22%) too high. In rev-vdW-DF2, 29 differences between them of over 0.2 eV (0.87 on average) were 58% off, and 86% had the right sign. So rev-vdW-DF2 missed our pass mark (0.2 eV and 25%, with differences under 50% off and 85% right in sign). RPBE met it. Trends between faces are barely tested. No measured case had a halogen, a precursor or a large ligand, or was on Mo or a silicide.", "In all 26 whole reactions that were checked against tabulated enthalpies (of metal halides, carbonyls and RuO₄), all four methods put the way from the gaseous precursor to the film too far uphill, by a mean 1.6 to 1.9 eV a molecule (47% to 57% of the mean size). Their spread doesn't show this error, and how it's shared among the steps is unknown.", "A random 162 steps were searched again on PET-MAD alone, about three times as hard and from another seed. In rev-vdW-DF2 its top was over 0.1 eV lower (about 14% of a typical barrier) in 24, and that much higher in 11. Only 10 of the lower ones were converged saddles that lead to the products, and those were at most 0.5 eV lower.", "As a test of the program alone, VASP made r²SCAN+rVV10 single points on the same structures for 1099 steps of smaller fragments without spin. Its barriers differed from our DFT code's by a mean 0.004 eV (0.6% of their mean size), and by at most 0.03."], "outcome": "The top is a saddle that was converged on DFT's forces, with a negative curvature along its mode. DFT relaxations from its two sides gave the structures before and after it. Those could stop at 0.05 eV/Å, so either may be a shelf and no true minimum.", "top_above_the_reactants_eV": {"rev-vdW-DF2": 1.6, "r²SCAN+rVV10": 1.66, "optB88-vdW": 1.59, "RPBE": 1.52, "range": "0.14 eV, 9% of their mean size (0.07 eV without RPBE)"}, "reaction_energy_eV": {"rev-vdW-DF2": 0.87, "r²SCAN+rVV10": 0.93, "optB88-vdW": 0.84, "RPBE": 0.92, "range": "0.09 eV, 10% of their mean size (0.09 eV without RPBE)", "signs": "agree"}, "rates": {"about": "By transition-state theory, at kT/h over the highest in free energy of the top and the two sides, with no tunnelling, diffusion or count of equivalent paths. Where two fragments meet, a constant is per site, and is to be multiplied by both coverages. The adsorbate's atoms vibrate harmonically on a rigid slab, with imaginary modes and those under 50 cm⁻¹ raised to that, which understates the entropy of what is loosely bound.", "°C": [200, 300, 400], "forward": {"rev-vdW-DF2_zero_point_change_to_the_top_eV": -0.19, "rev-vdW-DF2_prefactor_over_the_top_at_300_°C_per_s": "6.6e+12", "log10_rate_constant_per_s": {"rev-vdW-DF2": [-2.2, 0.5, 2.4], "r²SCAN+rVV10": [-2.8, 0.0, 1.9], "optB88-vdW": [-2.2, 0.5, 2.4], "RPBE": [-1.4, 1.2, 2.9], "range": [1.4, 1.2, 1.0], "range_without_RPBE": [0.6, 0.5, 0.5]}}, "backward": {"rev-vdW-DF2_zero_point_change_to_the_top_eV": 0.02, "rev-vdW-DF2_prefactor_over_the_top_at_300_°C_per_s": "2.2e+13", "log10_rate_constant_per_s": {"rev-vdW-DF2": [5.3, 6.7, 7.7], "r²SCAN+rVV10": [5.3, 6.7, 7.7], "optB88-vdW": [5.0, 6.5, 7.5], "RPBE": [6.7, 7.9, 8.7], "range": [1.7, 1.4, 1.2], "range_without_RPBE": [0.3, 0.2, 0.2]}}}, "in_rev-vdW-DF2": {"apart": {"Hf(NH3)I3*": "Hf to 4 Hf and 1 N; I to 1 Hf (×3)", "Hf(NH2)(HI)I2*": "Hf to 4 Hf and 1 N; I to 1 Hf (×3); N to 1 Hf"}, "along_the_path": {"before": {"eV_against_the_top_on_the_structures_mesh": -1.4, "parting_N5–H6_Å": 1.03, "forming_I2–H6_Å": 3.03, "bonded": "Hf to 4 Hf and 1 N; I to 1 Hf (×3); N to 1 Hf"}, "top": {"eV_against_the_top_on_the_structures_mesh": 0.0, "parting_N5–H6_Å": 2.13, "forming_I2–H6_Å": 1.65, "bonded": "Hf to 4 Hf and 1 N; I to 1 Hf (×2); N to 1 Hf"}, "after": {"eV_against_the_top_on_the_structures_mesh": -0.19, "parting_N5–H6_Å": 3.38, "forming_I2–H6_Å": 1.65, "bonded": "Hf to 4 Hf and 1 N; I to 1 Hf (×2); N to 1 Hf"}}, "at_the_top": {"bonds_to_the_slab_Å": {"Hf1–N(s)": [2.11], "Hf1–Hf(s)": [3.08, 3.13, 3.17, 3.23], "I3–Hf(s)": [2.98], "I4–Hf(s)": [2.99], "N5–Hf(s)": [2.29]}, "own_bonds_Å": {"Hf1–I2": 3.3, "Hf1–I3": 2.9, "Hf1–I4": 2.98, "Hf1–N5": 2.21, "I2–H6": 1.65, "N5–H7": 1.03, "N5–H8": 1.03}, "bader_charge_e": -0.52, "bader_charges_e": {"Hf1": 1.41, "I2": -0.02, "I3": -0.64, "I4": -0.64, "N5": -1.32, "H6": -0.01, "H7": 0.35, "H8": 0.34}, "work_function_eV": {"clean": 2.87, "with_it": 3.27}, "d_band_centre_of_the_bonded_atoms_when_clean_eV": 1.45, "moment_of_the_cell_μB": 0.52, "largest_move_of_a_slab_atom_Å": 0.14, "wavenumbers_cm-1": "349i 16 29 33 42 46 59 68 80 93 107 130 146 156 226 355 436 519 669 717 1456 1999 3306 3384", "structure_Å": "Hf1 0.00 0.00 2.13; I2 0.03 1.08 5.25; I3 2.54 -1.17 2.91; I4 -1.43 -2.48 2.94; N5 -1.98 0.99 2.27; H6 -1.31 1.17 4.29; H7 -2.78 0.51 2.70; H8 -2.04 1.99 2.49; Hf(s) 1.01 1.97 -0.01; Hf(s) 2.02 -1.14 -0.03; Hf(s) -2.09 0.92 -0.02; Hf(s) -1.07 -2.17 -0.01; N(s) -0.04 -0.10 0.02"}}, "run_times": ["a search for a fragment's poses with the learned potential PET-MAD (88 atoms): 692 s on 16 vCPUs (AMD EPYC).", "a search for a step's saddles with the learned potential PET-MAD (88 atoms): 785 s on 16 vCPUs (AMD EPYC).", "rev-vdW-DF2 search for a saddle and its ends in our DFT code, with the learned potential PET-MAD choosing the steps (88 atoms): 1,332 s on 16 vCPUs (AMD EPYC).", "rev-vdW-DF2 relaxation of a slab in our DFT code (80 atoms): 41 s on 16 vCPUs (AMD EPYC).", "rev-vdW-DF2 single point on a slab in our DFT code, with a search for lower electronic states, 3 runs (80 to 88 atoms): 36 to 2,262 s each on 16 vCPUs (AMD EPYC, Intel Xeon).", "r²SCAN+rVV10 single point on a slab in our DFT code, with a search for lower electronic states, 2 runs (80 to 88 atoms): 328 to 1,155 s each on 16 vCPUs (AMD EPYC, Intel Xeon).", "optB88-vdW single point on a slab in our DFT code, with a search for lower electronic states, 2 runs (80 to 88 atoms): 99 to 729 s each on 16 vCPUs (AMD EPYC, Intel Xeon).", "RPBE single point on a slab in our DFT code, with a search for lower electronic states, 2 runs (80 to 88 atoms): 116 to 729 s each on 16 vCPUs (AMD EPYC, Intel Xeon).", "searches for saddles and their ends with a learned potential, and not DFT (88 atoms): 25 s on one shared H100.", "rev-vdW-DF2 force constants of an adsorbate by finite differences in our DFT code, 2 runs (88 atoms): 938 to 5,377 s each on 16 vCPUs (AMD EPYC, Intel Xeon)."]}